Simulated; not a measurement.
{"formula": "Ca4ScS5", "space_group": "I4/mmm", "property": "plasma frequency and Fermi velocity", "method": {"name": "r²SCAN", "program": "The DFT code and BoltzTraP2 26.3.1", "known_error": "In our tests on 28 metals, its plasma frequencies missed the measured ones by 13% in the median and were mostly too high, most of all in the magnets Fe and FeSn, at 1.7 and 2.6 times the measured."}, "notes": ["BoltzTraP2 interpolated the bands from 245 irreducible k-points. The sums over the Fermi surface are at 300 K, without spin–orbit coupling. The plasma frequency is Drude's, unscreened. All electrons are taken to have one mean free path λ, which isn't calculated. Correlations that make electrons heavier are left out."], "values": {"plasma_frequency_eV": 2.36, "rms_fermi_velocity_1e5_m_per_s": 4.9, "resistivity_times_mean_free_path_1e-16_ohm_m2": 45.1, "lowest_plasma_frequency_eV": 0.82, "highest_plasma_frequency_eV": 2.84, "resistivity_times_mean_free_path_along_best_axis_1e-16_ohm_m2": 31.8, "resistivity_times_mean_free_path_along_worst_axis_1e-16_ohm_m2": 275}, "structure": {"cell": {"a": 3.95, "c": 27.971}, "sites": [["Ca", "4e", 0, 0, 0.1987], ["Ca", "4e", 0, 0, 0.4023], ["Sc", "2a", 0, 0, 0], ["S", "2b", 0, 0, 0.5], ["S", "4e", 0, 0, 0.0948], ["S", "4e", 0, 0, 0.3009]], "relaxed_in": "r²SCAN", "starting_structure": "a calculated one from the Alexandria database"}, "ground_state": {"method": "r²SCAN", "program": "dft", "energy_above_hull_meV_per_atom": 49, "magnetic_order": "none"}, "notes_on_the_results": {"notes": ["The plasma frequency is 2.84 eV in the ab plane and 0.82 along c, with a root mean square of 2.36. On their own k-mesh, these sums have 0.19 states per eV and atom at the Fermi level.", "The resistivity times λ is 31.8 × 10⁻¹⁶ Ω m² in the ab plane and 275 along c, with a harmonic mean of 45.1."]}, "run_times": {"this_property": ["r²SCAN single point with band energies (10 atoms, 200 k-points, bands at 45 k-points): 19 s on 4 vCPUs (AMD EPYC).", "r²SCAN single point with band energies, 4 runs (10 atoms, 200 k-points): from 9 s (bands at 245 k-points) to 14 s (bands at 320 k-points) on 16 vCPUs (AMD EPYC), summing to 44 s.", "BoltzTraP2, band interpolation and Boltzmann transport, 3 runs (10 atoms, 4 bands): from 3 s (45 irreducible k-points) to 3 s (245 irreducible k-points) on 4 vCPUs (AMD EPYC), summing to 9 s.", "Together these used 14 vCPU-minutes."]}}